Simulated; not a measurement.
{"formula": "Cs2Zn3RhF12", "space_group": "R-3m", "property": "relaxed structure and formation energy", "method": {"name": "r²SCAN", "program": "dft", "known_error": "On oxides and halides in our tests, it missed measured formation enthalpies by 0.07 eV per atom and volumes by 1% on average. Its competing phases and elements may have used any of our builds. Put on one zero, their energies agreed within 0.13 meV per atom in nine of ten, but about one magnetic run in fifty ended in another state."}, "notes": ["A learned potential took the relaxation's first steps, and DFT finished it. No distortion of lower symmetry was looked for, except any that an order of spins or orbitals brings, so the crystal may be unstable against one.", "The hull is built from a list of measured and predicted phases of these elements, in the same method. Most of those were relaxed by a learned potential and then loosely by DFT, which in a few left the potential's cell as it was.", "In our tests the cohesive energies of 22 transition metals missed by 0.4 eV per atom on average, and a compound carries its elements' errors in proportion.", "The states at the Fermi level are averaged over about 0.1 eV.", "A label such as F1 counts that element's sites, in the structure's order.", "The formation energy is relative to bcc Cs, hcp Zn, fcc Rh and F₂ molecules.", "Our list of phases has no other structure of this formula, so none was compared.", "Without a U, r²SCAN can turn an insulating oxide or halide with moments into a metal.", "The calculation leaves out spin–orbit coupling, which is strong on Rh, and can change or remove the moments, and with them the order and any gap.", "r²SCAN can give a metal moments that are too large, or that the real one lacks, and can choose the wrong order."], "caution": "Some of these results are doubtful; see the notes after them.", "structure": {"cell": {"a": 7.298, "c": 18.735}, "sites": [["Cs", "6c", 0, 0, 0.3883], ["Zn", "9d", 0.5, 0, 0.5], ["Rh", "3a", 0, 0, 0], ["F", "18h", 0.1277, 0.8723, 0.944], ["F", "18h", 0.1303, 0.8697, 0.1886]], "relaxed_in": "r²SCAN", "before_relaxation": {"source": "a calculated one from the Alexandria database", "space_group": "R-3m", "cell": {"a": 7.412, "c": 19.183}, "sites": [["Cs", "6c", 0, 0, 0.388], ["Zn", "9d", 0.5, 0, 0.5], ["Rh", "3a", 0, 0, 0], ["F", "18h", 0.1281, 0.8719, 0.9442], ["F", "18h", 0.1309, 0.8691, 0.189]]}}, "values": {"formation_energy_eV_per_atom": -2.503, "energy_above_hull_meV_per_atom": 29, "cohesive_energy_eV_per_atom": 3.71, "band_gap_eV": 0.0, "states_at_fermi_level_per_eV_per_atom": 0.27, "unenhanced_sommerfeld_coefficient_mJ_per_K2_per_mol_of_atoms": 0.64, "density_g_per_cm3": 4.57, "volume_Å3_per_atom": 16.0, "magnetic_order": "ferromagnetic", "kind_of_order_is_decided_in_this_method": false, "net_moment_μB_per_formula_unit": 0.92, "dimensions_of_bonding": 3, "is_polar": false, "nearest_neighbours_Å": {"Rh–F": 1.93, "Zn–F": 1.96, "Cs–F": 3.07}, "neighbours": {"Cs": "15 F at 3.07 to 3.68 Å [3 more F at 4.09 Å]", "Zn": "6 F (4 at 1.96 and 2 at 2.13 Å) [ZnF₆ octahedron, angles 87 to 93°]", "Rh": "6 F at 1.93 Å [RhF₆ octahedron, angles 87 to 93°]", "F1": "1 Rh at 1.93 Å, 1 Zn at 2.13 Å (Rh–F–Zn 136°) and 3 Cs (1 at 3.33 and 2 at 3.68 Å)", "F2": "2 Zn at 1.96 Å (137° apart) and 2 Cs at 3.07 and 3.59 Å"}, "shortest_distances_of_other_pairs_Å": {"Zn–Zn": 3.65, "Zn–Rh": 3.77}, "lowest_mixture_of_other_formulas": [{"formula": "ZnF2", "space_group": "P4_2/mnm", "share_of_atoms": 0.5, "formation_energy_eV_per_atom": -2.591, "structure_is_from": "the Materials Project"}, {"formula": "Cs2RhF6", "space_group": "P-3m1", "share_of_atoms": 0.5, "formation_energy_eV_per_atom": -2.474, "structure_is_from": "the Materials Project"}], "energy_above_that_mixture_meV_per_atom": 29}, "notes_on_the_results": {"notes": ["Through its 6 F, Zn shares corners with 4 Zn (Zn–F–Zn 137°) and 2 Rh. Through its 6 F, Rh shares corners with 6 Zn. That count leaves out Cs.", "The magnetic order is undecided, since the lowest states are too close to rank with confidence. The spins lie 7.3 Å or more apart and hardly couple, so they would be paramagnetic at all but the lowest temperatures.", "A distortion to a lower symmetry strains the crystal by up to 0.3% and shifts atoms by up to 0.04 Å, which is averaged out in the structure that is given. Before that averaging, Rh has 6 F (4 at 1.91 and 2 at 1.95 Å).", "Its Fermi level lies about 0.1 eV below a gap of about 2.3 eV, with 1 hole between them for every 18 atoms."]}, "run_times": {"relaxation_and_ground_state": ["The learned potential PET-MAD, first guess at the structure, which DFT may not use (18 atoms): 16 s on 4 vCPUs (AMD EPYC).", "r²SCAN single point, 3 runs (18 atoms, spin-polarised): from 16 s (50 k-points, light settings) to 34 s (50 k-points) on 4 vCPUs (AMD EPYC), summing to 68 s.", "r²SCAN single point, 2 runs (spin-polarised): 22 s (36 atoms, 32 k-points, light settings) and 67 s (18 atoms, 7×7×7 k-mesh) on 16 vCPUs (Intel Xeon).", "r²SCAN relaxation (18 atoms, 5×5×5 k-mesh, spin-polarised, 6 steps): 2.2 min on 16 vCPUs (Intel Xeon).", "r²SCAN single point, 3 runs (18 atoms, light settings): from 6 s (4×4×4 k-mesh) to 15 s (50 k-points, spin-polarised) on 4 vCPUs (AMD EPYC), summing to 33 s.", "r²SCAN single point, 11 runs (spin-polarised): from 11 s (18 atoms, 72 k-points, light settings) to 99 s (36 atoms, 200 k-points) on 16 vCPUs (Intel Xeon), summing to 7.5 min.", "r²SCAN relaxation, 5 runs (spin-polarised): from 46 s (18 atoms, 300 k-points, 2 steps) to 97 s (18 atoms, 144 k-points, 10 steps) on 16 vCPUs (Intel Xeon), summing to 6.9 min.", "r²SCAN single point with band energies, 3 runs (18 atoms, 300 k-points, spin-polarised): from 29 s (bands at 11 k-points) to 1.7 min (bands at 226 k-points) on 16 vCPUs (Intel Xeon), summing to 3.0 min.", "Together these used 5.7 vCPU-hours."]}}